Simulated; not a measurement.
{"formula": "CuGaO2", "space_group": "R-3m", "property": "relaxed structure and ground state", "method": {"name": "r²SCAN+D4", "program": "dft", "in_general": "The crystal is relaxed with density functional theory in a plane-wave PAW code, using r²SCAN+D4, with spin. That is r²SCAN, a meta-GGA functional, with the D4 correction for dispersion forces. DFT starts from a learned potential's guess (PET-MAD or PET-OMat) where that lies near the starting structure, and from the starting structure too where the guess goes far. A few collinear magnetic orders are tried wherever a moment survives, and the relaxation keeps the starting symmetry unless such an order lowers it. All this is at 0 K, for perfectly ordered crystals, without zero-point energy, spin–orbit coupling or a Hubbard U. D4 adds an attraction between pairs of atoms, whose strength goes by their elements, their numbers of neighbours and their estimated charges, and a term for triples. For many elements the pairs' strength can change abruptly with the number of neighbours, which put steps of up to 40 meV per atom in the energies of their measured crystals as we scaled the cells. Such steps turned up with Be, Na, Mg, K, Ca, Cr, Mn, Fe, Co, Ni, Rb, Sr, Tc, Ru, Pd, In, Sn, Cs, Ba, Eu, Re, Os, Tl and Pb, though seldom with some of them. Smaller ones, of up to about 7 meV per atom, also turned up with some of the other elements, most often Mo and W.", "caveats": ["r²SCAN binds monovalent Cu in oxides too weakly against divalent Cu and the metal, by about 0.1 eV for each Cu atom in our test against measurement. So it makes Cu₂O unstable against CuO and Cu, though the real one is stable."]}, "notes": ["r²SCAN binds monovalent Cu in oxides too weakly against divalent Cu and the metal, by about 0.1 eV for each Cu atom in our test against measurement. So it makes Cu₂O unstable against CuO and Cu, though the real one is stable."], "structure": {"cell": {"a": 2.954, "c": 17.12}, "sites": [["Cu", "3a", 0, 0, 0], ["Ga", "3b", 0, 0, 0.5], ["O", "6c", 0, 0, 0.1078]], "relaxed_in": "r²SCAN+D4", "starting_structure": "a calculated one from the Materials Project", "before_relaxation": {"space_group": "R-3m", "cell": {"a": 2.971, "c": 17.187}, "sites": [["Cu", "3a", 0, 0, 0], ["Ga", "3b", 0, 0, 0.5], ["O", "6c", 0, 0, 0.1078]]}}, "values": {"volume_Å3_per_atom": 10.78, "density_g_per_cm3": 6.36, "formation_energy_eV_per_atom": -1.543, "band_gap_eV": 1.34, "least_direct_gap_eV": 2.25, "magnetic_order": "none"}, "notes_on_the_results": {"notes": ["Relaxed CuGaO₂: space group R-3m, 4 atoms in the primitive cell, 10.78 Å³ per atom, 6.36 g/cm³", "Neighbours: Cu has 2 O at 1.85 Å (180° apart). Ga has 6 O at 1.98 Å [GaO₆ octahedron, angles 84 to 96°]. O has 1 Cu at 1.85 Å and 3 Ga at 1.98 Å. The shortest Cu–Cu distance is 2.95 Å, Ga–Ga 2.95 Å and Cu–Ga 3.32 Å.", "Formation energy: −1.543 eV per atom, from fcc Cu (space group Fm-3m), α-Ga (space group Cmce) and O₂ molecules.", "Magnetism: no moments survive from a start with parallel spins.", "Band gap (r²SCAN+D4): 1.34 eV, indirect, from a point near k = (0.14, 0.43, 1) to Γ. The least direct gap is 2.25 eV, at Γ. Here k is in the reciprocal axes of the conventional cell."]}, "run_times": {"this_calculation": ["The learned potential PET-MAD, first guess at the structure, which DFT may not use (4 atoms): 10 s on 4 vCPUs (AMD EPYC).", "r²SCAN+D4 single point, 2 runs (4 atoms): 4 s (1,323 k-points) and 12 s (256 k-points, spin-polarised) on 4 vCPUs.", "r²SCAN+D4 relaxation (4 atoms, 256 k-points, 6 steps): 10 s on 4 vCPUs (AMD EPYC).", "r²SCAN+D4 single point with band energies, 2 runs (4 atoms, 256 k-points): 2 s (bands at 25 k-points) and 3 s (bands at 155 k-points) on 4 vCPUs (AMD EPYC).", "Together these used 2.7 vCPU-minutes."]}}